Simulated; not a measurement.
{"formula": "MnIn2Se2S2", "space_group": "R3m", "property": "plasma frequency and Fermi velocity", "method": {"name": "r²SCAN+rVV10", "program": "The DFT code and BoltzTraP2 26.3.1", "known_error": "In our tests on 28 metals, its plasma frequencies missed the measured ones by 13% in the median and were mostly too high, most of all in the magnets Fe and FeSn, at 1.7 and 2.6 times the measured."}, "notes": ["BoltzTraP2 interpolated the bands from 1233 irreducible k-points. The sums over the Fermi surface are at 300 K, without spin–orbit coupling, averaged over magnetic domains. The plasma frequency is Drude's, unscreened. All electrons are taken to have one mean free path λ, which isn't calculated. Correlations that make electrons heavier are left out.", "These are the figures of the magnetic order that is given, and can change much with that order.", "The remaining notes are on the crystal's structure and ground state.", "r²SCAN+rVV10 can give a metal moments that are too large, or that the real one lacks, and can choose the wrong order."], "caution": "Some of these results are doubtful; see the notes after them.", "values": {"plasma_frequency_eV": 0.47, "rms_fermi_velocity_1e5_m_per_s": 2.47, "resistivity_times_mean_free_path_1e-16_ohm_m2": 723, "lowest_plasma_frequency_eV": 0.46, "highest_plasma_frequency_eV": 0.48, "resistivity_times_mean_free_path_along_best_axis_1e-16_ohm_m2": 607, "resistivity_times_mean_free_path_along_worst_axis_1e-16_ohm_m2": null}, "structure": {"cell": {"a": 4.026, "c": 36.718}, "sites": [["Mn", "3a", 0, 0, 0], ["In", "3a", 0, 0, 0.2229], ["In", "3a", 0, 0, 0.4427], ["Se", "3a", 0, 0, 0.5129], ["Se", "3a", 0, 0, 0.9268], ["S", "3a", 0, 0, 0.0844], ["S", "3a", 0, 0, 0.3452]], "relaxed_in": "r²SCAN+rVV10", "starting_structure": "a calculated one from the Alexandria database"}, "ground_state": {"method": "r²SCAN+rVV10", "program": "dft", "energy_above_hull_meV_per_atom": 80, "magnetic_order": "antiferromagnetic"}, "notes_on_the_results": {"notes": ["The plasma frequency is 0.48 eV in the ab plane and 0.46 along c, with a root mean square of 0.47. On their own k-mesh, these sums have 0.035 states per eV and atom at the Fermi level.", "The resistivity times λ is 607 × 10⁻¹⁶ Ω m² in the ab plane and 1200 along c, with a harmonic mean of 723. A product of over 999 isn't given as a value, since it is only rough, and the k-mesh's noise can make it far too low.", "In this method it has few carriers, whose number rests on a slight overlap of the bands, so these figures are only rough.", "The remaining notes are on the crystal's structure and ground state.", "A non-collinear magnetic order, of which none was calculated, is likely to be lower.", "In its magnetic order, a distortion strains the crystal by up to 0.4% and shifts atoms by up to 0.02 Å, which is averaged out in the structure that is given.", "The ground state's bands, in r²SCAN+rVV10, touch or overlap only slightly, and that functional can close a real gap."]}, "run_times": {"this_property": ["r²SCAN+rVV10 single point with band energies, 8 runs (14 atoms, 252 k-points, spin-polarised): from 55 s (bands at 65 k-points) to 2.3 min (bands at 616 k-points) on 16 vCPUs (AMD EPYC), summing to 13 min.", "BoltzTraP2, band interpolation and Boltzmann transport, 4 runs (14 atoms, 6 bands): from 2 s (65 irreducible k-points) to 8 s (1,233 irreducible k-points) on 4 vCPUs (AMD EPYC), summing to 15 s.", "Together these used 3.4 vCPU-hours."]}}